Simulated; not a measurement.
{"formula": "Pb6Sb2AsI3", "space_group": "C2/m", "property": "electric field gradients and quadrupole couplings", "method": {"name": "r²SCAN+rVV10", "program": "dft", "known_error": "In our tests on 74 crystals, 83 quadrupole couplings of various elements lay typically 10% from the measured ones, and within 25% four times in five, though small ones can be far off."}, "notes": ["The gradients are for atoms at rest. Vzz is the tensor's principal value of largest size. A coupling is the size of eQVzz/h, for the isotope's tabulated quadrupole moment Q (Stone, IAEA, INDC(NDS)-0833, 2021). A site's number counts its element's sites in the structure's order.", "Spin–orbit coupling is left out, which can move the gradients at and beside Pb, Sb and I. In our tests it moved some heavy elements' by next to nothing, and Bi's in Bi₂Se₃ by over half.", "We haven't compared a gradient at Pb1 and Pb2 with measurement, so the known error doesn't cover it."], "caution": "The crystal's structure or ground state is in some doubt; see the notes after the results.", "values": {"sites": {"Pb1": {"Vzz_1e21_V_per_m2": 10.4, "asymmetry": 0.23}, "Pb2": {"Vzz_1e21_V_per_m2": 10.5, "asymmetry": 0.26}, "Sb": {"Vzz_1e21_V_per_m2": -7.45, "asymmetry": 0.01, "isotope": "121Sb", "quadrupole_coupling_size_MHz": 97.8, "highest_NQR_line_MHz": 29.3}, "As": {"Vzz_1e21_V_per_m2": -2.08, "asymmetry": 0.01, "isotope": "75As", "quadrupole_coupling_size_MHz": 15.6, "highest_NQR_line_MHz": 7.81}, "I1": {"Vzz_1e21_V_per_m2": 11.4, "asymmetry": 0.15, "Vzz_axis": "at 42° to its shortest bond (to Pb)", "isotope": "127I", "quadrupole_coupling_size_MHz": 190, "highest_NQR_line_MHz": 56.6}, "I2": {"Vzz_1e21_V_per_m2": 10.6, "asymmetry": 0.17, "Vzz_axis": "at 42° to its shortest bond (to Pb)", "isotope": "127I", "quadrupole_coupling_size_MHz": 177, "highest_NQR_line_MHz": 52.7}}}, "structure": {"cell": {"a": 7.849, "b": 13.603, "c": 8.205, "beta": 108.65}, "sites": [["Pb", "4i", 0.2488, 0, 0.7917], ["Pb", "8j", 0.2281, 0.1597, 0.2061], ["Sb", "4g", 0, 0.3344, 0], ["As", "2a", 0, 0, 0], ["I", "2d", 0, 0.5, 0.5], ["I", "4h", 0, 0.1732, 0.5]], "relaxed_in": "r²SCAN+rVV10", "starting_structure": "a calculated one from the Alexandria database"}, "ground_state": {"method": "r²SCAN+rVV10", "program": "dft", "energy_above_hull_meV_per_atom": 3, "magnetic_order": "none"}, "notes_on_the_results": {"notes": ["By Löwdin's projections, I1's p orbital along the axis of Vzz holds 1.70 electrons, and the two across it 1.78 each on average; I2's p orbital along the axis of Vzz holds 1.70 electrons, and the two across it 1.78 each on average. These counts move charge from anions to cations, so they compare only between sites with like neighbours, and to about 0.03 electron. In our tests an imbalance of under 0.2 electron followed the gradient poorly.", "At Pb1, Pb2, Sb and As, a coarser mesh of k-points may change the gradient by up to a quarter, or by 0.04 × 10²¹ V/m² where it is small.", "The remaining notes are on the crystal's structure and ground state.", "The ground state's bands, in r²SCAN+rVV10, touch or overlap only slightly, and that functional can close a real gap.", "Spin–orbit coupling takes the ground state's density of states at the Fermi level from 0.01 to 0.04 per eV per atom."]}, "run_times": {"this_property": ["r²SCAN+rVV10 single point with electric field gradients, 2 runs (12 atoms): 16 s (240 k-points) and 27 s (8×8×8 k-mesh) on 16 vCPUs (AMD EPYC).", "r²SCAN+rVV10 single point (12 atoms, 240 k-points): 32 s on 16 vCPUs (Intel Xeon).", "Together these used 20 vCPU-minutes."]}}